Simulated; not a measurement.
{"formula": "Ba(BF4)3", "space_group": "P6_3/m", "property": "magnetic ground state among collinear orders", "method": {"name": "r²SCAN", "program": "dft", "known_error": "On oxides and halides that come out as metals without a U in our tests, it told rightly whether a magnet has a net moment or is an antiferromagnet in 25 of 44, and gave moments to 32 of 38 that have no magnetic order. Its competing phases and elements may have used one too. Put on one zero, their energies agreed within 0.13 meV per atom in nine of ten, but about one magnetic run in fifty ended in another state."}, "notes": ["The moments are spins alone, and a site's is that within a sphere whose radius is about 0.4 of its atom's shortest bond.", "A label such as F2 counts that element's sites, in the structure's order.", "Without a U, r²SCAN can turn an insulating oxide or halide with moments into a metal.", "r²SCAN can give a metal moments that are too large, or that the real one lacks, and can choose the wrong order."], "caution": "Some of these results are doubtful; see the notes after them.", "structure": {"cell": {"a": 9.37, "c": 6.463}, "sites": [["Ba", "2c", "1/3", "2/3", 0.25], ["B", "6h", 0.3957, 0.1012, 0.25], ["F", "6h", 0.0073, 0.4645, 0.25], ["F", "6h", 0.225, 0.0154, 0.25], ["F", "12i", 0.2014, 0.7499, 0.573]], "relaxed_in": "r²SCAN", "starting_structure": "a calculated one from the Alexandria database"}, "values": {"magnetic_order": "ferromagnetic", "kind_of_order_is_decided_in_this_method": false, "net_moment_μB_per_formula_unit": 1.0, "magnetisation_T": 0.047, "site_moments_μB": {"F2": 0.14, "F3": 0.06}, "spin_polarisation_at_fermi_level_percent": -100, "whole_band_gap_of_the_insulating_spin_eV": 9.62, "list_of_orders": [{"order": "parallel spins", "energy_meV_per_magnetic_atom": 0}, {"order": "weak moments", "energy_meV_per_magnetic_atom": 6.4}, {"order": "no moments", "energy_meV_per_magnetic_atom": 42}]}, "ground_state": {"method": "r²SCAN", "program": "dft", "energy_above_hull_meV_per_atom": 65}, "notes_on_the_results": {"notes": ["By their coarse meshes of k-points, the list's energies can be several meV off.", "The polarisation is averaged over about 0.1 eV, and is negative since it favours the minority spin.", "The magnetic order is undecided, since a rougher run with opposed spins, which are slight within the atomic spheres, ended near or below parallel spins and wasn't followed up. The values are for the lowest of the other states.", "No state is clearly lower than this one, of those found from eight collinear starts. The list's distances and energies, per magnetic atom, are from rougher runs with fewer k-points, on the structure relaxed from parallel spins. With the two compared states relaxed and with the full k-points, the best other state lies 37 meV per magnetic atom higher. One rougher run, whose opposed spins are slight within the atomic spheres, ended 1.5 meV per magnetic atom above parallel spins, and isn't counted among the other states. So their lead may be smaller. The atoms that count as magnetic here are 1/4 of the F.", "The ground state's Fermi level lies less than 0.1 eV below a gap of about 9.3 eV, with 2 holes between them for every 32 atoms. It is a half-metal, with its gap in the majority spin."]}}